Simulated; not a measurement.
{"material": "Ti₂Ga₃ on β-Ga₂O₃(100)", "family": "contacts to zinc oxide and gallium oxide", "design": {"semiconductor": "beta-Ga2O3", "face": "(100)", "contact": "Ti2Ga3"}, "name": "Ti₂Ga₃ on β-Ga₂O₃(100)", "semiconductor": "beta-Ga2O3", "semiconductor_face": "(100)", "contact": "Ti2Ga3", "contact_structure": "relaxed from COD 1522704", "contact_space_group": "P4/m", "spin": "none, so any magnetic order is left out", "terminating_element": null, "segregated_element": null, "method": "Periodic cells of alternating semiconductor and contact, each with two interfaces and its own orientation of the contact, which takes the strain. The learned potential PET-MAD chose each cell's endings and arrangement. The DFT code then relaxed all but the semiconductor's middle in r²SCAN (PAW, 480 eV). A barrier joins r²SCAN's Fermi level to the bulk's HSE06 band edges through the electrostatic potential in that middle. It and the interface energy are means of the cell's two interfaces. The interface energy is against the bulk semiconductor and the strained contact, whose strain energy is the learned potential's, at the chemical potentials given, which are in the middle of any range that is left free, and against the pure element for any added atoms. That with no reservoir has each cell at the potentials that favour it least, of those that the two crystals allow. A relaxation has settled once its forces are under 0.12 eV/Å and the next step promises under 0.03 eV, or once they are under 0.35 eV/Å and two steps have gained under 0.03 eV.", "check_against_measurements": {"summary": "This method failed its comparison with measurements on such contacts. Against published electron barriers of 28 contacts on ZnO and β-Ga₂O₃, it was 0.57 eV off (root mean square), and 0.28 eV too low on average. The difference between two contacts was 0.75 eV off, which is worse than the 0.25 eV of predicting none, as it makes barriers vary with the metal far more than measured ones do. Compounds and interface energies are unchecked. That comparison came before the search was made to favour stoichiometric faces, and a rerun of most of its cases was still worse than predicting none. The calculated gaps of ZnO and β-Ga₂O₃ are only 2.50 and 4.19 eV, against a measured 3.35 (as quoted in Allen's thesis, University of Canterbury, 2008) and 4.88 (as quoted by Mock et al., Physical Review B 96, 245205, 2017), so hole barriers are probably too low. So these values are this method's, and aren't known to be a real contact's.", "properties": {}}, "notes": ["every interface is clean and at 0 K; the search lets the outer 3 to 4 Å of each crystal mix, which for a reactive metal can take up most or all of the contact, as that may be only 11 Å thick", "the search is short and can miss the lowest arrangement, and the barriers have no image lowering or band bending", "the k-mesh is shifted to leave out the zone's centre, so states at a band's very edge aren't sampled; a negative barrier means that the Fermi level lies in the band, and its size is rough", "in choosing the cells, any more or less O than a stoichiometric face has was priced at whichever end of the semiconductor's range of chemical potentials favours it least"], "caution": "Some of these results are doubtful; see the notes after them.", "electron_barrier_eV": 0.18, "hole_barrier_eV": 4.0, "hse06_band_gap_eV": 4.19, "interface_energy_J_per_m2": -0.56, "interface_energy_with_no_reservoir_J_per_m2": 0.33, "values_are": "means over the cells", "cells_without_a_result": 0, "barrier_standard_error_eV": 0.46, "barrier_standard_error_is": "from the difference between a cell's two interfaces", "chemical_potentials_against_the_elements_eV": {"Ga": -0.43, "O": -3.19, "Ti": -0.64}, "cells": [{"contact_face": "(001)", "contact_strains_percent": [-2.6, -6.9], "area_angstrom2": 35.3, "formula": "Ga48O52Ti16", "electron_barrier_eV": 0.2, "hole_barrier_eV": 3.99, "interface_energy_J_per_m2": -0.79, "rough_electron_barriers_at_the_semiconductors_upper_and_lower_faces_from_the_field_in_its_middle_eV": [-0.63, 1.02], "depth_of_the_deepest_atom_whose_bonding_differs_from_the_bulks_angstrom": 3.9, "k_mesh": [6, 4, 1], "largest_force_eV_per_angstrom": 0.196, "relaxation_settled": true, "thickest_mixed_layer_angstrom": 2.0, "contact_atoms": 33, "contact_atoms_over_3.6_angstrom_from_the_semiconductors": 14, "structure_from_the_learned_potential": {"lattice_angstrom": [[0.0, 5.808, 0.0], [-6.077, 0.0, 0.0], [1.583, 0.037, 39.044]], "species": ["Ga", "Ga", "Ga", "Ga", "Ga", "Ti", "Ti", "Ti", "Ti", "O", "O", "O", "O", "Ga", "Ga", "O", "O", "O", "O", "Ga", "Ga", "Ga", "Ga", "O", "O", "O", "O", "O", "O", "O", "O", "Ga", "Ga", "Ga", "Ga", "O", "O", "O", "O", "Ga", "Ga", "Ga", "Ga", "O", "O", "O", "O", "O", "O", "O", "O", "Ga", "Ga", "Ga", "Ga", "O", "O", "O", "O", "Ga", "Ga", "Ga", "Ga", "O", "O", "O", "O", "O", "O", "O", "O", "Ga", "Ga", "Ga", "Ga", "O", "O", "O", "O", "Ga", "Ga", "Ga", "Ga", "O", "O", "O", "O", "O", "O", "O", "O", "Ti", "Ti", "Ti", "Ti", "Ga", "Ga", "Ga", "Ga", "Ga", "Ga", "Ti", "Ti", "Ti", "Ti", "Ga", "Ga", "Ga", "Ga", "Ga", "Ga", "Ti", "Ti", "Ti", "Ti", "Ga"], "cartesian_positions_angstrom": [[-3.407, 2.199, -14.815], [-5.902, 3.369, -14.723], [-4.608, 5.569, -14.714], [-1.062, 0.99, -14.633], [-2.212, 4.487, -14.606], [-3.163, 0.719, -12.587], [-4.213, 3.37, -12.495], [-5.904, 5.636, -12.398], [-0.814, 2.419, -12.282], [-5.008, 1.576, -12.146], [-2.623, 2.462, -11.826], [-6.009, 3.919, -11.607], [-3.872, 5.096, -11.463], [-0.941, 0.771, -9.927], [-3.964, 5.005, -9.59], [-5.671, 5.591, -9.054], [-3.374, 3.236, -9.043], [-2.62, 0.303, -9.005], [-0.331, 2.495, -8.973], [-1.807, 2.955, -7.94], [-4.85, 2.807, -7.938], [-5.995, 5.658, -7.059], [-2.946, -0.006, -7.02], [-1.492, 4.526, -7.045], [-4.523, 4.44, -7.037], [-4.56, 1.291, -6.926], [-1.58, 1.41, -6.858], [-3.053, 0.142, -5.066], [-0.002, 0.136, -5.097], [-3.038, 2.77, -4.931], [0.0, 2.77, -4.931], [-1.519, 1.561, -4.864], [-4.557, 1.561, -4.864], [-3.038, 4.38, -4.054], [0.0, 4.38, -4.054], [-1.519, 4.423, -3.02], [-4.557, 4.423, -3.02], [-1.519, 1.426, -2.931], [-4.557, 1.426, -2.931], [0.0, 1.469, -1.897], [-3.038, 1.469, -1.897], [-1.519, 4.288, -1.087], [-4.557, 4.288, -1.087], [0.0, 3.079, -1.02], [-3.038, 3.079, -1.02], [0.0, 5.69, -0.913], [-3.038, 5.69, -0.913], [-1.519, 4.504, 0.913], [-4.557, 4.504, 0.913], [-1.519, 1.308, 1.02], [-4.557, 1.308, 1.02], [0.0, 0.099, 1.087], [-3.038, 0.099, 1.087], [-1.519, 2.918, 1.897], [-4.557, 2.918, 1.897], [0.0, 2.961, 2.931], [-3.038, 2.961, 2.931], [0.0, 5.772, 3.02], [-3.038, 5.772, 3.02], [-4.557, 0.006, 4.054], [-1.519, 0.006, 4.054], [0.0, 2.826, 4.864], [-3.038, 2.826, 4.864], [-4.557, 1.616, 4.931], [-1.519, 1.616, 4.931], [-4.555, 4.237, 5.085], [-1.52, 4.237, 5.084], [-0.0, 3.045, 6.913], [-3.038, 3.044, 6.92], [-6.077, 5.649, 7.03], [-3.04, 5.645, 7.045], [-1.518, 4.442, 7.044], [-4.56, 4.441, 7.048], [-0.003, 1.461, 7.857], [-3.033, 1.46, 7.867], [-4.561, 1.485, 8.933], [-1.515, 1.482, 8.944], [-1.512, 4.324, 9.022], [-4.566, 4.321, 9.031], [-3.035, 4.354, 10.017], [-0.005, 4.353, 10.057], [-4.582, 1.504, 10.811], [-1.493, 1.495, 10.837], [-3.037, 0.143, 11.001], [-0.002, 0.121, 11.054], [-0.011, 2.794, 11.076], [-3.026, 2.792, 11.07], [-4.601, 1.455, 12.752], [-1.493, 1.404, 12.842], [-1.491, 4.338, 12.944], [-4.532, 4.353, 12.999], [-2.985, 5.686, 13.056], [-6.057, 5.714, 13.212], [-3.004, 2.984, 13.233], [-0.013, 2.942, 13.461], [-3.886, 1.278, 14.957], [-1.806, 2.461, 15.926], [-2.758, 5.272, 15.935], [-5.957, 1.031, 15.993], [-0.404, 4.487, 15.997], [-4.308, 3.405, 16.111], [-4.838, 5.227, 18.099], [-6.001, 2.762, 18.168], [-2.448, 3.85, 18.172], [-1.38, 0.5, 18.091], [-3.673, 1.643, 18.085], [-5.542, 1.03, 20.191], [-0.617, 4.541, 20.198], [-4.286, 3.424, 20.206], [-1.785, 2.196, 20.205], [-3.048, 5.644, 20.197], [-4.872, 5.218, 22.285], [-5.982, 2.766, 22.257], [-2.46, 3.849, 22.236], [-1.333, 0.48, 22.278], [-3.664, 1.624, 22.277]]}, "structure_relaxed_in_r2scan": {"lattice_angstrom": [[0.0, 5.808, 0.0], [-6.077, 0.0, 0.0], [1.751, -0.004, 39.318]], "species": ["Ga", "Ga", "Ga", "Ga", "Ga", "Ti", "Ti", "Ti", "Ti", "O", "O", "O", "O", "Ga", "Ga", "O", "O", "O", "O", "Ga", "Ga", "Ga", "Ga", "O", "O", "O", "O", "O", "O", "O", "O", "Ga", "Ga", "Ga", "Ga", "O", "O", "O", "O", "Ga", "Ga", "Ga", "Ga", "O", "O", "O", "O", "O", "O", "O", "O", "Ga", "Ga", "Ga", "Ga", "O", "O", "O", "O", "Ga", "Ga", "Ga", "Ga", "O", "O", "O", "O", "O", "O", "O", "O", "Ga", "Ga", "Ga", "Ga", "O", "O", "O", "O", "Ga", "Ga", "Ga", "Ga", "O", "O", "O", "O", "O", "O", "O", "O", "Ti", "Ti", "Ti", "Ti", "Ga", "Ga", "Ga", "Ga", "Ga", "Ga", "Ti", "Ti", "Ti", "Ti", "Ga", "Ga", "Ga", "Ga", "Ga", "Ga", "Ti", "Ti", "Ti", "Ti", "Ga"], "cartesian_positions_angstrom": [[-3.599, 2.253, -14.868], [-6.074, 3.399, -14.771], [-4.736, 5.567, -14.816], [-1.288, 1.069, -14.75], [-2.34, 4.513, -14.639], [-3.449, 0.67, -12.641], [-4.424, 3.343, -12.508], [-6.236, 5.632, -12.661], [-1.044, 2.475, -12.353], [-5.286, 1.539, -12.254], [-2.866, 2.366, -11.828], [-6.166, 3.969, -11.682], [-3.79, 5.004, -11.453], [-0.951, 0.741, -9.948], [-3.965, 5.01, -9.619], [-5.66, 5.582, -9.011], [-3.354, 3.265, -8.957], [-2.649, 0.278, -8.94], [-0.284, 2.514, -8.915], [-1.77, 2.966, -7.923], [-4.83, 2.835, -7.883], [-5.988, 5.661, -7.056], [-2.947, -0.016, -7.018], [-1.482, 4.527, -6.977], [-4.52, 4.444, -6.924], [-4.564, 1.298, -6.87], [-1.568, 1.404, -6.833], [-3.045, 0.156, -5.021], [-0.006, 0.154, -5.042], [-3.038, 2.77, -4.931], [0.0, 2.77, -4.931], [-1.519, 1.561, -4.864], [-4.557, 1.561, -4.864], [-3.038, 4.38, -4.054], [0.0, 4.38, -4.054], [-1.519, 4.423, -3.02], [-4.557, 4.423, -3.02], [-1.519, 1.426, -2.931], [-4.557, 1.426, -2.931], [0.0, 1.469, -1.897], [-3.038, 1.469, -1.897], [-1.519, 4.288, -1.087], [-4.557, 4.288, -1.087], [0.0, 3.079, -1.02], [-3.038, 3.079, -1.02], [0.0, 5.69, -0.913], [-3.038, 5.69, -0.913], [-1.519, 4.504, 0.913], [-4.557, 4.504, 0.913], [-1.519, 1.308, 1.02], [-4.557, 1.308, 1.02], [0.0, 0.099, 1.087], [-3.038, 0.099, 1.087], [-1.519, 2.918, 1.897], [-4.557, 2.918, 1.897], [0.0, 2.961, 2.931], [-3.038, 2.961, 2.931], [0.0, 5.772, 3.02], [-3.038, 5.772, 3.02], [-4.557, 0.006, 4.054], [-1.519, 0.006, 4.054], [0.0, 2.826, 4.864], [-3.038, 2.826, 4.864], [-4.557, 1.616, 4.931], [-1.519, 1.616, 4.931], [-4.558, 4.228, 5.048], [-1.519, 4.228, 5.046], [-0.0, 3.045, 6.877], [-3.038, 3.044, 6.878], [-6.076, 5.657, 6.975], [-3.039, 5.654, 6.975], [-1.518, 4.448, 7.035], [-4.559, 4.447, 7.04], [-0.005, 1.458, 7.848], [-3.031, 1.454, 7.846], [-4.555, 1.484, 8.886], [-1.519, 1.48, 8.902], [-1.518, 4.329, 8.973], [-4.561, 4.326, 8.986], [-3.034, 4.348, 10.003], [-0.008, 4.35, 10.027], [-4.58, 1.492, 10.792], [-1.494, 1.476, 10.835], [-3.035, 0.136, 10.955], [-0.003, 0.122, 10.981], [-0.01, 2.781, 10.99], [-3.024, 2.792, 11.029], [-4.604, 1.453, 12.698], [-1.487, 1.407, 12.803], [-1.435, 4.333, 12.922], [-4.555, 4.353, 12.98], [-3.025, 5.686, 13.085], [-6.035, 5.727, 13.245], [-3.012, 2.973, 13.238], [-0.011, 2.936, 13.457], [-3.768, 1.244, 15.041], [-1.797, 2.477, 15.965], [-2.719, 5.13, 15.925], [-5.93, 1.052, 15.974], [-0.334, 4.501, 15.909], [-4.317, 3.304, 16.227], [-4.836, 5.248, 18.14], [-5.979, 2.729, 18.25], [-2.456, 3.813, 18.267], [-1.41, 0.498, 18.153], [-3.678, 1.632, 18.354], [-5.568, 0.988, 20.318], [-0.634, 4.525, 20.302], [-4.324, 3.45, 20.326], [-1.764, 2.183, 20.321], [-3.033, 5.611, 20.317], [-4.873, 5.221, 22.466], [-5.979, 2.759, 22.405], [-2.48, 3.82, 22.376], [-1.359, 0.471, 22.428], [-3.674, 1.617, 22.387]]}}, {"contact_face": "(100)", "contact_strains_percent": [1.9, -6.9], "area_angstrom2": 70.6, "formula": "Ga111O111Ti35", "electron_barrier_eV": 0.17, "hole_barrier_eV": 4.01, "interface_energy_J_per_m2": -0.34, "rough_electron_barriers_at_the_semiconductors_upper_and_lower_faces_from_the_field_in_its_middle_eV": [0.56, -0.21], "k_mesh": [6, 2, 1], "largest_force_eV_per_angstrom": 0.047, "relaxation_settled": true, "thickest_mixed_layer_angstrom": 1.7, "contact_atoms": 77, "contact_atoms_over_3.6_angstrom_from_the_semiconductors": 49, "structure_from_the_learned_potential": {"lattice_angstrom": [[0.0, 5.808, 0.0], [-12.153, 0.0, 0.0], [0.489, 1.571, 44.231]], "species": ["Ti", "Ti", "Ti", "Ga", "Ga", "Ga", "Ti", "Ti", "Ti", "Ga", "Ga", "Ga", "O", "Ti", "Ga", "Ga", "Ti", "O", "Ti", "O", "Ti", "O", "O", "O", "O", "O", "O", "O", "O", "O", "O", "O", "O", "Ga", "Ga", "Ga", "Ga", "Ga", "Ga", "Ga", "Ga", "O", "O", "O", "O", "O", "O", "O", "O", "Ga", "Ga", "Ga", "Ga", "Ga", "Ga", "Ga", "Ga", "O", "O", "O", "O", "O", "O", "O", "O", "O", "O", "O", "O", "O", "O", "O", "O", "Ga", "Ga", "Ga", "Ga", "Ga", "Ga", "Ga", "Ga", "O", "O", "O", "O", "O", "O", "O", "O", "Ga", "Ga", "Ga", "Ga", "Ga", "Ga", "Ga", "Ga", "O", "O", "O", "O", "O", "O", "O", "O", "O", "O", "O", "O", "O", "O", "O", "O", "Ga", "Ga", "Ga", "Ga", "Ga", "Ga", "Ga", "Ga", "O", "O", "O", "O", "O", "O", "O", "O", "Ga", "Ga", "Ga", "Ga", "Ga", "Ga", "Ga", "Ga", "O", "O", "O", "O", "O", "O", "O", "O", "O", "O", "O", "O", "O", "O", "O", "O", "Ga", "Ga", "Ga", "Ga", "Ga", "Ga", "Ga", "Ga", "O", "O", "O", "O", "O", "O", "O", "O", "Ga", "Ga", "Ga", "Ga", "Ga", "Ga", "Ga", "Ga", "O", "O", "O", "O", "O", "O", "O", "O", "O", "O", "O", "O", "O", "O", "Ti", "Ti", "Ti", "Ti", "O", "O", "Ga", "Ga", "Ga", "Ga", "Ga", "Ti", "Ti", "Ga", "Ti", "Ga", "Ga", "Ga", "Ti", "Ti", "Ti", "Ga", "Ga", "Ga", "Ti", "Ti", "Ti", "Ga", "Ga", "Ga", "Ga", "Ga", "Ga", "Ga", "Ga", "Ga", "Ti", "Ti", "Ti", "Ga", "Ga", "Ga", "Ti", "Ti", "Ti", "Ga", "Ga", "Ga", "Ti", "Ti", "Ti", "Ga", "Ga", "Ga", "Ti", "Ti", "Ti", "Ga", "Ga", "Ga", "Ga", "Ga", "Ga", "Ga", "Ga", "Ga"], "cartesian_positions_angstrom": [[-6.486, 0.576, -16.853], [-2.449, 0.553, -16.778], [-10.486, 0.524, -16.708], [-8.43, 4.748, -16.118], [-4.511, 4.716, -16.002], [-0.444, 4.706, -15.952], [-10.441, 3.136, -15.518], [-2.482, 3.064, -15.493], [-6.522, 3.049, -15.418], [-0.355, 1.389, -15.266], [-4.405, 1.308, -15.166], [-8.466, 1.286, -14.95], [-10.274, 3.781, -13.814], [-10.507, 5.568, -13.769], [-6.233, 1.577, -13.44], [-7.436, 4.518, -13.31], [-4.296, 4.682, -13.265], [-2.898, 3.137, -13.288], [-1.311, 4.412, -13.144], [-8.792, 0.109, -13.179], [-1.674, 1.533, -13.101], [-0.136, 0.088, -12.971], [-2.822, 5.764, -12.898], [-5.895, 5.673, -12.757], [-0.33, 2.891, -12.694], [-7.597, 4.209, -11.164], [-4.519, 4.228, -11.126], [-7.569, 1.698, -11.04], [-1.647, 1.607, -10.992], [-10.56, 1.629, -10.999], [-4.573, 1.715, -10.984], [-1.595, 4.238, -10.986], [-10.558, 4.213, -10.969], [-12.041, 2.911, -10.841], [-9.126, 2.896, -10.746], [-6.08, 2.919, -10.712], [-3.063, 2.928, -10.688], [-7.597, 0.043, -10.148], [-4.572, 0.063, -10.111], [-10.612, 0.021, -10.057], [-1.554, 0.016, -9.997], [-6.092, 0.007, -9.093], [-9.067, 0.041, -9.054], [0.001, 0.063, -9.048], [-3.096, 0.039, -9.019], [-0.005, 2.9, -8.937], [-6.071, 2.946, -8.852], [-9.082, 2.914, -8.868], [-3.05, 2.928, -8.832], [-10.639, 2.936, -7.864], [-1.492, 2.938, -7.832], [-7.594, 2.947, -7.789], [-4.56, 2.948, -7.773], [-6.083, 5.766, -7.053], [-9.111, 5.762, -7.063], [-12.144, 5.767, -7.056], [-3.044, 5.758, -7.04], [-10.631, 4.559, -7.044], [-1.512, 4.566, -7.027], [-7.59, 4.564, -6.978], [-4.57, 4.567, -6.97], [-10.631, 1.348, -6.921], [-1.516, 1.344, -6.909], [-7.583, 1.339, -6.903], [-4.57, 1.336, -6.898], [-3.03, 0.155, -5.075], [0.004, 0.152, -5.081], [-9.123, 0.154, -5.082], [-6.077, 0.158, -5.066], [-3.038, 2.77, -4.931], [0.0, 2.77, -4.931], [-9.115, 2.77, -4.931], [-6.076, 2.77, -4.931], [-1.519, 1.561, -4.864], [-10.634, 1.561, -4.864], [-7.596, 1.561, -4.864], [-4.557, 1.561, -4.864], [-3.038, 4.38, -4.054], [0.0, 4.38, -4.054], [-9.115, 4.38, -4.054], [-6.076, 4.38, -4.054], [-1.519, 4.423, -3.02], [-10.634, 4.423, -3.02], [-7.596, 4.423, -3.02], [-4.557, 4.423, -3.02], [-1.519, 1.426, -2.931], [-10.634, 1.426, -2.931], [-7.596, 1.426, -2.931], [-4.557, 1.426, -2.931], [0.0, 1.469, -1.897], [-9.115, 1.469, -1.897], [-6.076, 1.469, -1.897], [-3.038, 1.469, -1.897], [-1.519, 4.288, -1.087], [-10.634, 4.288, -1.087], [-7.596, 4.288, -1.087], [-4.557, 4.288, -1.087], [0.0, 3.079, -1.02], [-9.115, 3.079, -1.02], [-6.076, 3.079, -1.02], [-3.038, 3.079, -1.02], [0.0, 5.69, -0.913], [-9.115, 5.69, -0.913], [-6.076, 5.69, -0.913], [-3.038, 5.69, -0.913], [-1.519, 4.504, 0.913], [-10.634, 4.504, 0.913], [-7.596, 4.504, 0.913], [-4.557, 4.504, 0.913], [-1.519, 1.308, 1.02], [-10.634, 1.308, 1.02], [-7.596, 1.308, 1.02], [-4.557, 1.308, 1.02], [0.0, 0.099, 1.087], [-9.115, 0.099, 1.087], [-6.076, 0.099, 1.087], [-3.038, 0.099, 1.087], [-1.519, 2.918, 1.897], [-10.634, 2.918, 1.897], [-7.596, 2.918, 1.897], [-4.557, 2.918, 1.897], [0.0, 2.961, 2.931], [-9.115, 2.961, 2.931], [-6.076, 2.961, 2.931], [-3.038, 2.961, 2.931], [0.0, 5.772, 3.02], [-9.115, 5.772, 3.02], [-6.076, 5.772, 3.02], [-3.038, 5.772, 3.02], [-10.634, 0.006, 4.054], [-7.596, 0.006, 4.054], [-4.557, 0.006, 4.054], [-1.519, 0.006, 4.054], [0.0, 2.826, 4.864], [-9.115, 2.826, 4.864], [-6.076, 2.826, 4.864], [-3.038, 2.826, 4.864], [-10.634, 1.616, 4.931], [-7.596, 1.616, 4.931], [-4.557, 1.616, 4.931], [-1.519, 1.616, 4.931], [-10.634, 4.233, 5.064], [-7.599, 4.235, 5.067], [-4.554, 4.234, 5.064], [-1.518, 4.232, 5.063], [-6.075, 3.056, 6.894], [-12.149, 3.039, 6.903], [-3.039, 3.044, 6.903], [-9.118, 3.047, 6.907], [-6.076, 5.671, 6.98], [-12.152, 5.656, 6.991], [-3.038, 5.66, 6.998], [-9.12, 5.662, 7.0], [-1.521, 4.451, 7.021], [-10.634, 4.45, 7.03], [-4.563, 4.46, 7.03], [-7.594, 4.462, 7.033], [-6.072, 1.47, 7.849], [-12.15, 1.452, 7.864], [-3.029, 1.46, 7.866], [-9.125, 1.462, 7.867], [-7.593, 1.475, 8.905], [-4.556, 1.472, 8.919], [-1.509, 1.447, 8.933], [-10.643, 1.448, 8.945], [-1.52, 4.333, 8.972], [-10.632, 4.355, 8.998], [-7.583, 4.375, 8.995], [-4.576, 4.374, 8.996], [-3.044, 4.35, 9.97], [-0.009, 4.327, 9.984], [-9.101, 4.372, 9.997], [-6.08, 4.42, 10.039], [-7.585, 1.627, 10.809], [-4.573, 1.633, 10.828], [-1.513, 1.576, 10.859], [-10.628, 1.602, 10.866], [-6.083, 2.812, 10.947], [-3.02, 2.778, 10.948], [-9.119, 2.788, 10.949], [-0.002, 2.758, 10.976], [-3.009, 0.132, 10.991], [-9.097, 0.156, 11.006], [-6.086, 0.201, 11.044], [-0.065, 0.024, 11.09], [-4.552, 4.496, 12.71], [-7.623, 4.547, 12.747], [-10.649, 1.12, 12.808], [-4.573, 1.354, 12.88], [-1.525, 1.187, 12.886], [-7.574, 1.399, 12.936], [-3.044, 5.626, 12.956], [-9.112, 5.794, 13.029], [-6.087, 5.721, 13.113], [-12.072, 5.641, 13.116], [-1.591, 4.564, 13.564], [-10.459, 4.547, 13.655], [-4.662, 2.986, 13.967], [-7.374, 3.048, 13.977], [-1.811, 1.807, 14.701], [-4.015, 0.279, 15.482], [-7.996, 0.276, 15.516], [-1.864, 4.353, 15.545], [-10.166, 4.368, 15.583], [-11.96, 0.475, 15.649], [-5.975, 4.279, 15.882], [-8.074, 2.692, 16.572], [-3.949, 2.675, 16.65], [-12.064, 2.781, 16.673], [-5.995, 0.934, 17.318], [-10.018, 0.974, 17.324], [-1.965, 0.974, 17.374], [-3.956, 5.003, 17.78], [-8.025, 4.995, 17.8], [-12.082, 5.043, 17.818], [-10.033, 3.448, 18.56], [-6.003, 3.424, 18.534], [-1.953, 3.433, 18.548], [-12.067, 1.678, 19.129], [-8.019, 1.643, 19.135], [-3.974, 1.642, 19.15], [-10.044, 5.675, 19.778], [-5.986, 5.658, 19.779], [-1.929, 5.659, 19.789], [-12.07, 3.836, 20.486], [-8.019, 3.833, 20.465], [-3.97, 3.831, 20.472], [-10.042, 2.052, 21.081], [-5.996, 2.047, 21.087], [-1.943, 2.047, 21.081], [-12.07, 0.464, 21.787], [-8.018, 0.458, 21.788], [-3.969, 0.459, 21.783], [-10.042, 4.548, 22.197], [-5.995, 4.546, 22.2], [-1.941, 4.547, 22.201], [-12.068, 2.778, 22.998], [-8.018, 2.78, 22.992], [-3.964, 2.774, 22.991], [-10.044, 1.023, 23.776], [-5.988, 1.01, 23.798], [-1.943, 1.01, 23.804], [-12.066, 5.119, 24.16], [-8.022, 5.113, 24.18], [-3.966, 5.111, 24.156], [-10.037, 3.523, 24.906], [-5.992, 3.525, 24.88], [-1.945, 3.526, 24.894], [-12.067, 1.719, 25.528], [-8.013, 1.723, 25.524], [-3.966, 1.725, 25.512], [-10.04, 5.727, 26.208], [-5.951, 5.686, 26.254], [-1.955, 5.701, 26.254], [-12.061, 3.966, 26.726], [-8.015, 3.936, 26.797], [-3.967, 3.94, 26.776]]}, "structure_relaxed_in_r2scan": {"lattice_angstrom": [[0.0, 5.808, 0.0], [-12.153, 0.0, 0.0], [0.444, 1.469, 44.197]], "species": ["Ti", "Ti", "Ti", "Ga", "Ga", "Ga", "Ti", "Ti", "Ti", "Ga", "Ga", "Ga", "O", "Ti", "Ga", "Ga", "Ti", "O", "Ti", "O", "Ti", "O", "O", "O", "O", "O", "O", "O", "O", "O", "O", "O", "O", "Ga", "Ga", "Ga", "Ga", "Ga", "Ga", "Ga", "Ga", "O", "O", "O", "O", "O", "O", "O", "O", "Ga", "Ga", "Ga", "Ga", "Ga", "Ga", "Ga", "Ga", "O", "O", "O", "O", "O", "O", "O", "O", "O", "O", "O", "O", "O", "O", "O", "O", "Ga", "Ga", "Ga", "Ga", "Ga", "Ga", "Ga", "Ga", "O", "O", "O", "O", "O", "O", "O", "O", "Ga", "Ga", "Ga", "Ga", "Ga", "Ga", "Ga", "Ga", "O", "O", "O", "O", "O", "O", "O", "O", "O", "O", "O", "O", "O", "O", "O", "O", "Ga", "Ga", "Ga", "Ga", "Ga", "Ga", "Ga", "Ga", "O", "O", "O", "O", "O", "O", "O", "O", "Ga", "Ga", "Ga", "Ga", "Ga", "Ga", "Ga", "Ga", "O", "O", "O", "O", "O", "O", "O", "O", "O", "O", "O", "O", "O", "O", "O", "O", "Ga", "Ga", "Ga", "Ga", "Ga", "Ga", "Ga", "Ga", "O", "O", "O", "O", "O", "O", "O", "O", "Ga", "Ga", "Ga", "Ga", "Ga", "Ga", "Ga", "Ga", "O", "O", "O", "O", "O", "O", "O", "O", "O", "O", "O", "O", "O", "O", "Ti", "Ti", "Ti", "Ti", "O", "O", "Ga", "Ga", "Ga", "Ga", "Ga", "Ti", "Ti", "Ga", "Ti", "Ga", "Ga", "Ga", "Ti", "Ti", "Ti", "Ga", "Ga", "Ga", "Ti", "Ti", "Ti", "Ga", "Ga", "Ga", "Ga", "Ga", "Ga", "Ga", "Ga", "Ga", "Ti", "Ti", "Ti", "Ga", "Ga", "Ga", "Ti", "Ti", "Ti", "Ga", "Ga", "Ga", "Ti", "Ti", "Ti", "Ga", "Ga", "Ga", "Ti", "Ti", "Ti", "Ga", "Ga", "Ga", "Ga", "Ga", "Ga", "Ga", "Ga", "Ga"], "cartesian_positions_angstrom": [[-6.472, 0.627, -16.879], [-2.423, 0.62, -16.833], [-10.484, 0.564, -16.72], [-8.403, 4.82, -16.106], [-4.493, 4.783, -16.001], [-0.466, 4.8, -15.942], [-10.432, 3.228, -15.591], [-2.487, 3.159, -15.432], [-6.517, 3.11, -15.401], [-0.345, 1.51, -15.286], [-4.368, 1.318, -15.138], [-8.486, 1.383, -14.946], [-10.365, 3.864, -13.858], [-10.539, 5.638, -13.795], [-6.228, 1.592, -13.451], [-7.423, 4.605, -13.377], [-4.246, 4.777, -13.295], [-2.871, 3.171, -13.236], [-1.277, 4.407, -13.139], [-8.819, 0.144, -13.165], [-1.622, 1.555, -13.108], [-0.114, 0.057, -12.869], [-2.739, 5.768, -12.836], [-5.921, 5.702, -12.724], [-0.303, 2.887, -12.635], [-7.611, 4.211, -11.087], [-4.513, 4.238, -11.072], [-7.59, 1.699, -10.945], [-1.621, 1.617, -10.92], [-10.559, 1.639, -10.908], [-4.555, 1.715, -10.918], [-1.576, 4.215, -10.901], [-10.562, 4.192, -10.876], [-12.051, 2.907, -10.799], [-9.115, 2.905, -10.699], [-6.079, 2.924, -10.762], [-3.057, 2.932, -10.689], [-7.6, 0.035, -10.12], [-4.577, 0.056, -10.091], [-10.614, 0.018, -10.03], [-1.556, 0.015, -9.986], [-6.091, 0.02, -9.043], [-9.072, 0.037, -9.0], [-0.004, 0.053, -8.999], [-3.095, 0.038, -8.978], [-0.001, 2.9, -8.871], [-6.069, 2.957, -8.856], [-9.086, 2.918, -8.807], [-3.046, 2.932, -8.805], [-10.636, 2.942, -7.83], [-1.501, 2.944, -7.816], [-7.574, 2.949, -7.792], [-4.567, 2.95, -7.791], [-6.08, 5.762, -7.057], [-9.106, 5.753, -7.056], [-12.148, 5.762, -7.048], [-3.047, 5.753, -7.038], [-10.634, 4.556, -6.97], [-1.516, 4.56, -6.965], [-7.584, 4.557, -6.932], [-4.571, 4.558, -6.932], [-10.631, 1.343, -6.878], [-1.518, 1.343, -6.874], [-7.577, 1.341, -6.871], [-4.572, 1.342, -6.872], [-3.038, 0.163, -5.041], [-0.0, 0.162, -5.041], [-9.118, 0.162, -5.045], [-6.075, 0.166, -5.032], [-3.038, 2.77, -4.931], [0.0, 2.77, -4.931], [-9.115, 2.77, -4.931], [-6.076, 2.77, -4.931], [-1.519, 1.561, -4.864], [-10.634, 1.561, -4.864], [-7.596, 1.561, -4.864], [-4.557, 1.561, -4.864], [-3.038, 4.38, -4.054], [0.0, 4.38, -4.054], [-9.115, 4.38, -4.054], [-6.076, 4.38, -4.054], [-1.519, 4.423, -3.02], [-10.634, 4.423, -3.02], [-7.596, 4.423, -3.02], [-4.557, 4.423, -3.02], [-1.519, 1.426, -2.931], [-10.634, 1.426, -2.931], [-7.596, 1.426, -2.931], [-4.557, 1.426, -2.931], [0.0, 1.469, -1.897], [-9.115, 1.469, -1.897], [-6.076, 1.469, -1.897], [-3.038, 1.469, -1.897], [-1.519, 4.288, -1.087], [-10.634, 4.288, -1.087], [-7.596, 4.288, -1.087], [-4.557, 4.288, -1.087], [0.0, 3.079, -1.02], [-9.115, 3.079, -1.02], [-6.076, 3.079, -1.02], [-3.038, 3.079, -1.02], [0.0, 5.69, -0.913], [-9.115, 5.69, -0.913], [-6.076, 5.69, -0.913], [-3.038, 5.69, -0.913], [-1.519, 4.504, 0.913], [-10.634, 4.504, 0.913], [-7.596, 4.504, 0.913], [-4.557, 4.504, 0.913], [-1.519, 1.308, 1.02], [-10.634, 1.308, 1.02], [-7.596, 1.308, 1.02], [-4.557, 1.308, 1.02], [0.0, 0.099, 1.087], [-9.115, 0.099, 1.087], [-6.076, 0.099, 1.087], [-3.038, 0.099, 1.087], [-1.519, 2.918, 1.897], [-10.634, 2.918, 1.897], [-7.596, 2.918, 1.897], [-4.557, 2.918, 1.897], [0.0, 2.961, 2.931], [-9.115, 2.961, 2.931], [-6.076, 2.961, 2.931], [-3.038, 2.961, 2.931], [0.0, 5.772, 3.02], [-9.115, 5.772, 3.02], [-6.076, 5.772, 3.02], [-3.038, 5.772, 3.02], [-10.634, 0.006, 4.054], [-7.596, 0.006, 4.054], [-4.557, 0.006, 4.054], [-1.519, 0.006, 4.054], [0.0, 2.826, 4.864], [-9.115, 2.826, 4.864], [-6.076, 2.826, 4.864], [-3.038, 2.826, 4.864], [-10.634, 1.616, 4.931], [-7.596, 1.616, 4.931], [-4.557, 1.616, 4.931], [-1.519, 1.616, 4.931], [-10.633, 4.223, 5.027], [-7.598, 4.225, 5.03], [-4.554, 4.224, 5.027], [-1.517, 4.222, 5.026], [-6.073, 3.058, 6.864], [-12.148, 3.042, 6.87], [-3.035, 3.047, 6.871], [-9.117, 3.049, 6.876], [-6.073, 5.677, 6.933], [-12.148, 5.661, 6.938], [-3.033, 5.666, 6.943], [-9.116, 5.67, 6.949], [-1.516, 4.456, 7.018], [-10.629, 4.455, 7.028], [-4.558, 4.465, 7.027], [-7.591, 4.467, 7.031], [-6.071, 1.467, 7.845], [-12.148, 1.448, 7.853], [-3.023, 1.455, 7.857], [-9.124, 1.458, 7.865], [-7.592, 1.481, 8.875], [-4.549, 1.474, 8.879], [-1.505, 1.449, 8.897], [-10.643, 1.451, 8.909], [-1.519, 4.341, 8.941], [-10.628, 4.362, 8.962], [-7.579, 4.383, 8.96], [-4.568, 4.38, 8.96], [-3.043, 4.343, 9.962], [-0.004, 4.338, 9.974], [-9.096, 4.37, 9.984], [-6.075, 4.426, 10.027], [-7.579, 1.607, 10.817], [-4.574, 1.604, 10.82], [-1.497, 1.551, 10.86], [-10.636, 1.571, 10.871], [-6.074, 2.802, 10.871], [-3.011, 2.757, 10.889], [-9.129, 2.776, 10.891], [0.002, 2.758, 10.928], [-3.01, 0.135, 10.947], [-9.089, 0.164, 10.948], [-6.07, 0.208, 10.984], [-0.052, 0.051, 11.034], [-4.527, 4.499, 12.65], [-7.624, 4.554, 12.662], [-10.633, 1.101, 12.768], [-4.571, 1.36, 12.821], [-1.528, 1.181, 12.84], [-7.558, 1.418, 12.849], [-3.054, 5.635, 12.942], [-9.109, 5.773, 13.014], [-6.094, 5.724, 13.157], [-12.061, 5.616, 13.174], [-1.641, 4.583, 13.571], [-10.416, 4.54, 13.661], [-4.637, 2.992, 13.908], [-7.362, 3.07, 13.896], [-1.769, 1.878, 14.642], [-4.024, 0.264, 15.467], [-8.018, 0.256, 15.471], [-1.882, 4.332, 15.537], [-10.185, 4.344, 15.575], [-12.009, 0.455, 15.632], [-5.977, 4.252, 15.824], [-8.081, 2.639, 16.516], [-3.956, 2.632, 16.628], [-12.08, 2.74, 16.644], [-6.005, 0.918, 17.3], [-10.038, 0.939, 17.324], [-1.983, 0.927, 17.361], [-3.973, 4.958, 17.74], [-8.045, 4.947, 17.725], [-12.098, 4.998, 17.794], [-10.064, 3.418, 18.53], [-6.022, 3.403, 18.506], [-1.953, 3.418, 18.54], [-12.084, 1.632, 19.107], [-8.032, 1.613, 19.092], [-3.99, 1.61, 19.119], [-10.048, 5.63, 19.742], [-6.024, 5.622, 19.729], [-1.962, 5.624, 19.761], [-12.082, 3.796, 20.447], [-8.036, 3.793, 20.418], [-3.989, 3.795, 20.434], [-10.056, 1.998, 21.032], [-6.014, 1.996, 21.022], [-1.958, 1.998, 21.037], [-12.083, 0.43, 21.742], [-8.03, 0.426, 21.752], [-3.99, 0.42, 21.747], [-10.053, 4.506, 22.131], [-6.019, 4.495, 22.128], [-1.956, 4.499, 22.134], [-12.089, 2.74, 22.957], [-8.03, 2.748, 22.94], [-3.985, 2.739, 22.946], [-10.051, 1.002, 23.738], [-6.004, 0.964, 23.766], [-1.972, 0.974, 23.767], [-12.078, 5.074, 24.087], [-8.037, 5.068, 24.114], [-3.984, 5.064, 24.096], [-10.049, 3.509, 24.88], [-6.007, 3.503, 24.82], [-1.968, 3.506, 24.836], [-12.089, 1.695, 25.47], [-8.024, 1.691, 25.454], [-3.988, 1.694, 25.454], [-10.083, 5.704, 26.132], [-5.971, 5.635, 26.219], [-1.982, 5.662, 26.218], [-12.093, 3.947, 26.677], [-8.024, 3.888, 26.762], [-3.985, 3.902, 26.769]]}}], "notes_on_the_results": {"notes": ["in cells 1 and 2 one or more of the contact's atoms have at least four O neighbours, as in their oxide, which the mixed layer's thickness can miss; the barrier is that of this reacted interface", "at electron barriers under 0.31 eV the Fermi level is inside r²SCAN's own conduction band, whose electrons may hold the barrier up", "in all of its cells the two crystals have mixed, so the interface isn't abrupt: the barrier there is that of the mixed layer found, and not of the contact's own crystal and face, and the interface energy includes the heat of that reaction, as far as this thin cell and short search let it go", "the search could add or remove atoms at the chemical potentials given, as if from a reservoir, and the interface energy includes what that gained; had the two crystals been their only source, with pure elements left over, the same cells would give 0.33 J/m², or less if those elements reacted in turn", "the valence edge is the highest level on the k-mesh, without spin–orbit coupling, so the gap and the hole barrier may be a little over this method's converged values"]}, "run_times": ["structure search with the learned potential PET-MAD, 6 runs (116 to 262 atoms): 666 to 2,019 s each on 16 vCPUs (AMD EPYC).", "r²SCAN relaxation, 2 runs (116 to 257 atoms): 175 to 591 s each on 16 vCPUs (AMD EPYC).", "r²SCAN single point (116 atoms): 386 s on 16 vCPUs (AMD EPYC).", "r²SCAN single point (257 atoms): 247 s on 60 vCPUs (Intel Xeon)."]}